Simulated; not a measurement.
{"formula": "Ta2Ni9Ge", "space_group": "P4/mmm", "property": "Bader charges", "method": {"name": "r²SCAN, with Bader's analysis of the density", "program": "our DFT code", "known_error": "In our tests on over 100 crystals, our DFT code's and VASP's mean charges of an element differed by 0.01 e in the median, and by about 0.3 e at most, in perchlorates, where our DFT code's match a calculation with all the electrons."}, "notes": ["Sites are numbered by element in the order of the structure's list, and are given only where an element's atoms differ by 0.05 e or more.", "A Bader charge is not an oxidation state: in a salt it's usually smaller, and in an alloy it also counts how the atoms share the space.", "Our own script averages the atoms' charges, and gives any maximum of the density on a bond between two like atoms of a non-metal or metalloid to those atoms.", "Electrons between the atoms, as in an electride, count as an atom's unless the density has a maximum there.", "The values leave out spin–orbit coupling."], "caution": "The crystal's structure or ground state is in some doubt; see the notes after the results.", "structure": {"cell": {"a": 3.617, "c": 10.765}, "sites": [["Ta", "2g", 0, 0, 0.3266], ["Ni", "1c", 0.5, 0.5, 0], ["Ni", "2e", 0, 0.5, 0.5], ["Ni", "2h", 0.5, 0.5, 0.3335], ["Ni", "4i", 0, 0.5, 0.1642], ["Ge", "1a", 0, 0, 0]], "relaxed_in": "r²SCAN", "starting_structure": "a calculated one from the Alexandria database"}, "values": {"mean_charges_e": {"Ta": 1.35, "Ni": -0.31, "Ge": 0.05}, "charges_of_unlike_sites_e": {"Ni1": -0.06, "Ni2": -0.42, "Ni3": -0.42, "Ni4": -0.25}, "mean_basin_volumes_Å3": {"Ta": 12.3, "Ni": 11.4, "Ge": 13.3}}, "ground_state": {"method": "r²SCAN", "program": "our DFT code", "energy_above_hull_meV_per_atom": 54, "magnetic_order": "ferromagnetic", "kind_of_order_is_decided_in_this_method": false}, "notes_on_the_results": {"notes": ["The remaining notes are on the crystal's structure and ground state.", "The magnetic order is undecided, since the lowest states are too close to rank with confidence. DFT often gives a metal weak moments that the real one lacks, so this one's may not be real."]}, "run_times": {"this_property": ["Our DFT code, r²SCAN single point with Bader charges (12 atoms, 784 k-points, spin-polarised): 63 s on 16 vCPUs (AMD EPYC)."]}}